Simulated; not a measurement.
{"formula": "Ba5TeS4", "space_group": "C2/m", "property": "band gap under pressure", "method": {"name": "r²SCAN+rVV10, from cells of slightly less and more volume with the shape and atoms relaxed, at 0 K", "program": "dft", "known_error": "In our tests of r²SCAN on nine mostly stiff crystals without moments, the gap's dE/d ln V was on average 1.0 eV from the measured one and its dE/dP 7 meV per GPa, though a soft crystal's error per GPa can be many times that."}, "notes": ["The slopes leave out spin–orbit coupling, which can change them.", "The remaining notes are on the crystal's structure and ground state.", "The gap in r²SCAN+rVV10 is typically 20 to 30% too narrow, by our tests.", "With spin–orbit coupling a gap in r²SCAN+rVV10 is usually too narrow, so it needn't be nearer the real one than the gap without."], "values": {"gap_slope_with_pressure_meV_per_GPa": -51.6, "gap_slope_with_log_volume_eV": 2.18, "least_direct_gap_slope_with_log_volume_eV": 2.11, "hydrostatic_bulk_modulus_GPa": 42.2}, "structure": {"cell": {"a": 15.266, "b": 4.602, "c": 11.308, "beta": 119.46}, "sites": [["Ba", "2a", 0, 0, 0], ["Ba", "4i", 0.2048, 0, 0.8124], ["Ba", "4i", 0.3913, 0, 0.6101], ["Te", "2c", 0, 0, 0.5], ["S", "4i", 0.2019, 0, 0.2937], ["S", "4i", 0.4029, 0, 0.0996]], "relaxed_in": "r²SCAN+rVV10", "starting_structure": "a calculated one from the Alexandria database"}, "ground_state": {"method": "r²SCAN+rVV10", "program": "dft", "energy_above_hull_meV_per_atom": 28, "band_gap_eV": 2.0, "band_gap_with_spin_orbit_eV": 1.89, "magnetic_order": "none"}, "notes_on_the_results": {"notes": ["With 2% less and more volume (steps of 0.02 in ln V), and the shape and atoms relaxed, the pressure changes by +0.88 and −0.81 GPa, which is a bulk modulus of 42.2 GPa. Each 1% of volume changes a by 0.33%, b by 0.32% and c by 0.34%, and the angles too.", "The r²SCAN+rVV10 gap changes by −45 meV when squeezed and by +42 meV when stretched, so dE/d ln V is 2.18 eV and dE/dP is −51.6 meV per GPa.", "The least direct gap changes by −44 meV when squeezed and by +41 meV when stretched, so its dE/d ln V is 2.11 eV and its dE/dP is −50.0 meV per GPa."]}, "run_times": {"this_property": ["r²SCAN+rVV10 relaxation in a fixed cell, 7 runs (10 atoms, 108 k-points): from 7 s to 14 s (both of those: 3 steps) on 16 vCPUs, summing to 75 s.", "r²SCAN+rVV10 single point with band energies, 3 runs (10 atoms, 30 k-points, bands at 60 k-points): 9 to 11 s each on 16 vCPUs (Intel Xeon), summing to 31 s.", "Together these used 28 vCPU-minutes."]}}